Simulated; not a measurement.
{"material": "ScP on β-Ga₂O₃(100)", "family": "contacts to zinc oxide and gallium oxide", "design": {"semiconductor": "beta-Ga2O3", "face": "(100)", "contact": "ScP"}, "name": "ScP on β-Ga₂O₃(100)", "semiconductor": "beta-Ga2O3", "semiconductor_face": "(100)", "contact": "ScP", "contact_structure": "relaxed from COD 2310238", "contact_space_group": "Fm-3m", "spin": "none, so any magnetic order is left out", "terminating_element": null, "segregated_element": null, "method": "Periodic cells of alternating semiconductor and contact, each with two interfaces and its own orientation of the contact, which takes the strain. The learned potential PET-MAD chose each cell's endings and arrangement. The DFT code then relaxed all but the semiconductor's middle in r²SCAN (PAW, 480 eV). A barrier joins r²SCAN's Fermi level to the bulk's HSE06 band edges through the electrostatic potential in that middle. It and the interface energy are means of the cell's two interfaces. The interface energy is against the bulk semiconductor and the strained contact, whose strain energy is the learned potential's, at the chemical potentials given, which are in the middle of any range that is left free, and against the pure element for any added atoms. That with no reservoir has each cell at the potentials that favour it least, of those that the two crystals allow. A relaxation has settled once its forces are under 0.12 eV/Å and the next step promises under 0.03 eV, or once they are under 0.35 eV/Å and two steps have gained under 0.03 eV.", "check_against_measurements": {"summary": "This method failed its comparison with measurements on such contacts. Against published electron barriers of 28 contacts on ZnO and β-Ga₂O₃, it was 0.57 eV off (root mean square), and 0.28 eV too low on average. The difference between two contacts was 0.75 eV off, which is worse than the 0.25 eV of predicting none, as it makes barriers vary with the metal far more than measured ones do. Compounds and interface energies are unchecked. That comparison came before the search was made to favour stoichiometric faces, and a rerun of most of its cases was still worse than predicting none. The calculated gaps of ZnO and β-Ga₂O₃ are only 2.50 and 4.19 eV, against a measured 3.35 (as quoted in Allen's thesis, University of Canterbury, 2008) and 4.88 (as quoted by Mock et al., Physical Review B 96, 245205, 2017), so hole barriers are probably too low. So these values are this method's, and aren't known to be a real contact's.", "properties": {}}, "notes": ["every interface is clean and at 0 K; the search lets the outer 3 to 4 Å of each crystal mix, which for a reactive metal can take up most or all of the contact, as that may be only 11 Å thick", "the search is short and can miss the lowest arrangement, and the barriers have no image lowering or band bending", "the k-mesh is shifted to leave out the zone's centre, so states at a band's very edge aren't sampled; a negative barrier means that the Fermi level lies in the band, and its size is rough", "in choosing the cells, any more or less O than a stoichiometric face has was priced at whichever end of the semiconductor's range of chemical potentials favours it least"], "caution": "Some of these results are doubtful; see the notes after them.", "electron_barrier_eV": 0.02, "hole_barrier_eV": 4.17, "hse06_band_gap_eV": 4.19, "interface_energy_J_per_m2": -1.88, "interface_energy_with_no_reservoir_J_per_m2": 0.66, "values_are": "means over the cells", "cells_without_a_result": 0, "barrier_standard_error_eV": 0.56, "barrier_standard_error_is": "from the difference between a cell's two interfaces", "chemical_potentials_against_the_elements_eV": {"Ga": -2.61, "O": -1.74, "Sc": -1.71, "P": -1.71}, "cells": [{"contact_face": "(111)", "contact_strains_percent": [3.0, -6.7], "area_angstrom2": 35.3, "formula": "Ga33O52P12Sc16", "electron_barrier_eV": 0.02, "hole_barrier_eV": 4.17, "interface_energy_J_per_m2": -1.88, "rough_electron_barriers_at_the_semiconductors_upper_and_lower_faces_from_the_field_in_its_middle_eV": [0.58, -0.55], "k_mesh": [6, 6, 1], "largest_force_eV_per_angstrom": 0.041, "relaxation_settled": true, "thickest_mixed_layer_angstrom": 3.2, "contact_atoms": 28, "contact_atoms_over_3.6_angstrom_from_the_semiconductors": 14, "structure_from_the_learned_potential": {"lattice_angstrom": [[-6.077, 0.0, 0.0], [-3.038, -5.808, 0.0], [-1.558, -0.619, 41.185]], "species": ["Sc", "Sc", "Sc", "P", "P", "P", "Ga", "Ga", "Sc", "O", "Sc", "Sc", "O", "Sc", "O", "O", "O", "O", "O", "O", "Ga", "Ga", "Ga", "Ga", "O", "O", "O", "O", "Ga", "Ga", "Ga", "Ga", "O", "O", "O", "O", "O", "O", "O", "O", "Ga", "Ga", "Ga", "Ga", "O", "O", "O", "O", "Ga", "Ga", "Ga", "Ga", "O", "O", "O", "O", "O", "O", "O", "O", "Ga", "Ga", "Ga", "Ga", "O", "O", "O", "O", "Ga", "Ga", "Ga", "Ga", "O", "O", "O", "O", "O", "O", "O", "O", "Ga", "Ga", "Ga", "Ga", "O", "O", "O", "O", "Ga", "Ga", "Ga", "O", "Sc", "O", "O", "O", "Sc", "Sc", "P", "P", "P", "Sc", "Sc", "Sc", "P", "P", "P", "Sc", "Sc", "Sc", "P", "P", "P"], "cartesian_positions_angstrom": [[-5.539, -5.733, -19.044], [-5.602, -1.905, -19.004], [-2.567, -3.75, -18.996], [-7.627, -5.732, -17.605], [-1.552, -1.798, -17.211], [-4.623, -3.85, -17.242], [-3.77, -1.795, -16.204], [-6.824, -3.882, -16.158], [-3.337, -5.699, -15.934], [-6.018, -0.1, -13.877], [-4.527, -1.689, -13.402], [-7.521, -4.312, -13.296], [-3.262, -0.094, -13.223], [-1.554, -1.08, -12.93], [-2.861, -2.774, -12.934], [-6.231, -2.74, -12.91], [-7.609, -4.252, -11.096], [-4.572, -1.585, -11.099], [-4.549, -4.232, -11.018], [-1.507, -1.494, -10.945], [-3.069, -2.958, -10.881], [-6.043, -2.95, -10.876], [-7.59, -5.836, -10.057], [-4.554, -5.727, -9.916], [-6.114, -5.756, -9.003], [-9.07, -5.756, -9.001], [-3.042, -2.906, -8.972], [-6.077, -2.916, -8.97], [-7.598, -2.894, -7.889], [-4.558, -2.888, -7.878], [-3.046, -0.066, -7.03], [-6.068, -0.067, -7.03], [-1.519, -1.267, -7.065], [-4.556, -1.283, -7.018], [-4.556, -4.474, -6.931], [-7.595, -4.464, -6.91], [-3.042, -5.659, -5.08], [-6.072, -5.659, -5.08], [-3.038, -3.038, -4.931], [-6.076, -3.038, -4.931], [-7.596, -4.247, -4.864], [-4.557, -4.247, -4.864], [-6.076, -1.428, -4.054], [-3.038, -1.428, -4.054], [-4.557, -1.385, -3.02], [-1.519, -1.385, -3.02], [-7.596, -4.382, -2.931], [-4.557, -4.382, -2.931], [-6.076, -4.339, -1.897], [-3.038, -4.339, -1.897], [-4.557, -1.52, -1.087], [-1.519, -1.52, -1.087], [-3.038, -2.729, -1.02], [-6.076, -2.729, -1.02], [-3.038, -0.118, -0.913], [-6.076, -0.118, -0.913], [-4.557, -1.303, 0.913], [-1.519, -1.303, 0.913], [-7.596, -4.5, 1.02], [-4.557, -4.5, 1.02], [-6.076, -5.709, 1.087], [-3.038, -5.709, 1.087], [-4.557, -2.89, 1.897], [-1.519, -2.89, 1.897], [-3.038, -2.847, 2.931], [-6.076, -2.847, 2.931], [-3.038, -0.036, 3.02], [-6.076, -0.036, 3.02], [-4.557, -5.802, 4.054], [-7.596, -5.802, 4.054], [-3.038, -2.982, 4.864], [-6.076, -2.982, 4.864], [-7.596, -4.192, 4.931], [-4.557, -4.192, 4.931], [-1.527, -1.586, 5.065], [-4.558, -1.572, 5.07], [-6.074, -2.769, 6.884], [-3.065, -2.762, 6.915], [-6.097, -0.152, 6.958], [-3.006, -0.155, 6.958], [-4.544, -1.338, 7.044], [-1.5, -1.384, 7.05], [-3.189, -4.366, 7.812], [-6.153, -4.361, 7.818], [-7.697, -4.415, 8.823], [-4.697, -4.304, 8.98], [-4.44, -1.382, 8.996], [-1.348, -1.489, 9.012], [-2.936, -1.778, 10.017], [-5.928, -1.21, 10.066], [-2.185, -3.933, 10.56], [-3.131, -5.457, 11.051], [-4.952, -4.439, 11.051], [-2.617, -0.551, 11.352], [-5.293, -2.216, 11.533], [-6.92, -4.222, 11.768], [-4.036, -0.383, 12.791], [-6.759, -2.556, 13.044], [-2.928, -2.42, 14.307], [-5.847, -4.444, 14.471], [-5.952, -0.55, 14.474], [-8.026, -4.382, 15.877], [-1.933, -0.573, 15.938], [-4.921, -2.476, 15.962], [-3.967, -4.413, 17.554], [-3.985, -0.526, 17.544], [-7.016, -2.492, 17.546], [-3.011, -2.469, 19.071], [-6.051, -4.419, 19.07], [-6.049, -0.544, 19.055], [-2.004, -0.539, 20.651], [-5.077, -2.478, 20.676], [-8.121, -4.418, 20.676]]}, "structure_relaxed_in_r2scan": {"lattice_angstrom": [[-6.077, 0.0, 0.0], [-3.038, -5.808, 0.0], [-1.479, -0.608, 41.199]], "species": ["Sc", "Sc", "Sc", "P", "P", "P", "Ga", "Ga", "Sc", "O", "Sc", "Sc", "O", "Sc", "O", "O", "O", "O", "O", "O", "Ga", "Ga", "Ga", "Ga", "O", "O", "O", "O", "Ga", "Ga", "Ga", "Ga", "O", "O", "O", "O", "O", "O", "O", "O", "Ga", "Ga", "Ga", "Ga", "O", "O", "O", "O", "Ga", "Ga", "Ga", "Ga", "O", "O", "O", "O", "O", "O", "O", "O", "Ga", "Ga", "Ga", "Ga", "O", "O", "O", "O", "Ga", "Ga", "Ga", "Ga", "O", "O", "O", "O", "O", "O", "O", "O", "Ga", "Ga", "Ga", "Ga", "O", "O", "O", "O", "Ga", "Ga", "Ga", "O", "Sc", "O", "O", "O", "Sc", "Sc", "P", "P", "P", "Sc", "Sc", "Sc", "P", "P", "P", "Sc", "Sc", "Sc", "P", "P", "P"], "cartesian_positions_angstrom": [[-5.532, -5.739, -19.047], [-5.599, -1.887, -19.012], [-2.56, -3.781, -18.996], [-7.597, -5.752, -17.553], [-1.541, -1.815, -17.146], [-4.627, -3.864, -17.187], [-3.747, -1.826, -16.167], [-6.819, -3.875, -16.115], [-3.325, -5.694, -15.926], [-5.997, -0.101, -13.839], [-4.53, -1.686, -13.429], [-7.532, -4.33, -13.314], [-3.261, -0.099, -13.196], [-1.552, -1.089, -12.958], [-2.869, -2.782, -12.902], [-6.224, -2.745, -12.882], [-7.609, -4.24, -11.064], [-4.575, -1.581, -11.063], [-4.552, -4.218, -10.991], [-1.508, -1.486, -10.943], [-3.071, -2.946, -10.893], [-6.045, -2.942, -10.887], [-7.593, -5.825, -10.048], [-4.556, -5.724, -9.921], [-6.11, -5.755, -8.978], [-9.078, -5.754, -8.975], [-3.039, -2.897, -8.955], [-6.08, -2.908, -8.952], [-7.598, -2.889, -7.889], [-4.559, -2.883, -7.885], [-3.046, -0.069, -7.03], [-6.07, -0.07, -7.03], [-1.52, -1.273, -7.017], [-4.558, -1.287, -6.982], [-4.558, -4.468, -6.898], [-7.596, -4.462, -6.882], [-3.041, -5.653, -5.053], [-6.074, -5.653, -5.053], [-3.038, -3.038, -4.931], [-6.076, -3.038, -4.931], [-7.596, -4.247, -4.864], [-4.557, -4.247, -4.864], [-6.076, -1.428, -4.054], [-3.038, -1.428, -4.054], [-4.557, -1.385, -3.02], [-1.519, -1.385, -3.02], [-7.596, -4.382, -2.931], [-4.557, -4.382, -2.931], [-6.076, -4.339, -1.897], [-3.038, -4.339, -1.897], [-4.557, -1.52, -1.087], [-1.519, -1.52, -1.087], [-3.038, -2.729, -1.02], [-6.076, -2.729, -1.02], [-3.038, -0.118, -0.913], [-6.076, -0.118, -0.913], [-4.557, -1.303, 0.913], [-1.519, -1.303, 0.913], [-7.596, -4.5, 1.02], [-4.557, -4.5, 1.02], [-6.076, -5.709, 1.087], [-3.038, -5.709, 1.087], [-4.557, -2.89, 1.897], [-1.519, -2.89, 1.897], [-3.038, -2.847, 2.931], [-6.076, -2.847, 2.931], [-3.038, -0.036, 3.02], [-6.076, -0.036, 3.02], [-4.557, -5.802, 4.054], [-7.596, -5.802, 4.054], [-3.038, -2.982, 4.864], [-6.076, -2.982, 4.864], [-7.596, -4.192, 4.931], [-4.557, -4.192, 4.931], [-1.535, -1.59, 5.027], [-4.568, -1.583, 5.03], [-6.096, -2.761, 6.841], [-3.074, -2.768, 6.875], [-6.105, -0.144, 6.928], [-3.041, -0.151, 6.891], [-4.562, -1.345, 7.038], [-1.524, -1.368, 7.045], [-3.192, -4.365, 7.822], [-6.197, -4.364, 7.773], [-7.702, -4.388, 8.832], [-4.734, -4.308, 8.891], [-4.465, -1.389, 8.956], [-1.409, -1.485, 8.958], [-2.978, -1.83, 10.015], [-5.976, -1.227, 10.017], [-2.214, -3.97, 10.635], [-3.261, -5.456, 10.929], [-5.073, -4.482, 10.949], [-2.721, -0.56, 11.296], [-5.431, -2.372, 11.359], [-7.005, -4.294, 11.874], [-3.8, -0.331, 13.017], [-6.651, -2.598, 13.079], [-2.786, -2.42, 14.371], [-5.673, -4.419, 14.514], [-5.832, -0.544, 14.48], [-7.899, -4.389, 15.954], [-1.798, -0.578, 16.004], [-4.805, -2.445, 16.009], [-3.859, -4.406, 17.582], [-3.868, -0.518, 17.585], [-6.899, -2.489, 17.59], [-2.912, -2.471, 19.103], [-5.948, -4.42, 19.105], [-5.949, -0.543, 19.085], [-1.915, -0.537, 20.681], [-4.979, -2.479, 20.719], [-8.025, -4.412, 20.718]]}}], "notes_on_the_results": {"notes": ["in cell 1 one or more of the contact's atoms have at least four O neighbours, as in their oxide, which the mixed layer's thickness can miss; the barrier is that of this reacted interface", "at electron barriers under 0.31 eV the Fermi level is inside r²SCAN's own conduction band, whose electrons may hold the barrier up", "in its cell the two crystals have mixed, so the interface isn't abrupt: the barrier there is that of the mixed layer found, and not of the contact's own crystal and face, and the interface energy includes the heat of that reaction, as far as this thin cell and short search let it go", "the search could add or remove atoms at the chemical potentials given, as if from a reservoir, and the interface energy includes what that gained; had the two crystals been their only source, with pure elements left over, the same cells would give 0.66 J/m², or less if those elements reacted in turn", "the valence edge is the highest level on the k-mesh, without spin–orbit coupling, so the gap and the hole barrier may be a little over this method's converged values"]}, "run_times": ["structure search with the learned potential PET-MAD, 3 runs (113 to 229 atoms): 307 to 830 s each on 16 vCPUs (AMD EPYC, Intel Xeon).", "r²SCAN relaxation (113 atoms): 239 s on 16 vCPUs (Intel Xeon).", "r²SCAN single point (113 atoms): 891 s on 16 vCPUs (Intel Xeon)."]}